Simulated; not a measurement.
{"formula": "Hf4TiPd", "space_group": "P4/mmm", "property": "relaxed structure and formation energy", "method": {"name": "r²SCAN", "program": "dft", "known_error": "On alloys and other crystals with few anions or none in our tests, it missed measured formation enthalpies by 0.05 eV per atom and volumes by 1.5% on average. Its competing phases and elements may have used any of our builds. Put on one zero, their energies agreed within 0.13 meV per atom in nine of ten, but about one magnetic run in fifty ended in another state."}, "notes": ["A learned potential took the relaxation's first steps, and DFT finished it. No distortion of lower symmetry was looked for, except any that an order of spins or orbitals brings, so the crystal may be unstable against one.", "The values with spin–orbit coupling rest on a further run, with no atom moved and the spins started along c. All the others leave it out.", "The hull is built from a list of measured and predicted phases of these elements, in the same method. Most of those were relaxed by a learned potential and then loosely by DFT, which in a few left the potential's cell as it was.", "In our tests the cohesive energies of 22 transition metals missed by 0.4 eV per atom on average, and a compound carries its elements' errors in proportion.", "The states at the Fermi level are averaged over about 0.1 eV.", "A label such as Hf1 counts that element's sites, in the structure's order.", "The formation energy is relative to hcp Hf, ω-Ti (lower in r²SCAN than its usual form) and fcc Pd (ferromagnetic in r²SCAN, unlike the real metal; the moments lower that metal by about 10 meV per Pd atom).", "Our list of phases has no other structure of this formula, so none was compared.", "r²SCAN can give a metal moments that are too large, or that the real one lacks, and can choose the wrong order."], "structure": {"cell": {"a": 3.236, "c": 11.538}, "sites": [["Hf", "2g", 0, 0, 0.35], ["Hf", "2h", 0.5, 0.5, 0.1726], ["Ti", "1a", 0, 0, 0], ["Pd", "1d", 0.5, 0.5, 0.5]], "relaxed_in": "r²SCAN", "before_relaxation": {"source": "a calculated one from the Alexandria database", "space_group": "P4/mmm", "cell": {"a": 3.155, "c": 12.165}, "sites": [["Hf", "2g", 0, 0, 0.3481], ["Hf", "2h", 0.5, 0.5, 0.1713], ["Ti", "1a", 0, 0, 0], ["Pd", "1d", 0.5, 0.5, 0.5]]}}, "values": {"formation_energy_eV_per_atom": -0.198, "energy_above_hull_meV_per_atom": 63, "cohesive_energy_eV_per_atom": 5.9, "band_gap_eV": 0.0, "states_at_fermi_level_per_eV_per_atom": 1.06, "unenhanced_sommerfeld_coefficient_mJ_per_K2_per_mol_of_atoms": 2.5, "density_g_per_cm3": 11.93, "volume_Å3_per_atom": 20.14, "magnetic_order": "antiferromagnetic", "kind_of_order_is_decided_in_this_method": true, "net_moment_μB_per_formula_unit": 0.0, "formation_energy_with_spin_orbit_eV_per_atom": -0.202, "band_gap_with_spin_orbit_eV": 0.0, "states_at_fermi_level_with_spin_orbit_per_eV_per_atom": 1.09, "dimensions_of_bonding": 3, "is_polar": false, "nearest_neighbours_Å": {"Hf–Pd": 2.87, "Hf–Ti": 3.03}, "neighbours": {"Hf1": "4 Pd at 2.87 Å and 9 Hf (4 at 3.07, 4 at 3.24 and 1 at 3.46 Å)", "Hf2": "4 Ti at 3.03 Å and 8 Hf (4 at 3.07 and 4 at 3.24 Å) [cuboctahedron]", "Ti": "8 Hf at 3.03 Å and 4 Ti at 3.24 Å [cuboctahedron]", "Pd": "8 Hf at 2.87 Å and 4 Pd at 3.24 Å [distorted cuboctahedron]"}, "lowest_mixture_of_other_formulas": [{"formula": "Hf2Pd", "space_group": "I4/mmm", "share_of_atoms": 0.5, "formation_energy_eV_per_atom": -0.514, "structure_is_from": "the Materials Project"}, {"formula": "HfTi2", "space_group": "P6/mmm", "share_of_atoms": 0.25, "formation_energy_eV_per_atom": -0.017, "structure_is_from": "OQMD"}, {"formula": "Hf", "share_of_atoms": 0.25}], "energy_above_that_mixture_meV_per_atom": 63}, "run_times": {"relaxation_and_ground_state": ["The learned potential PET-MAD, first guess at the structure, which DFT may not use (6 atoms): 14 s on 4 vCPUs (AMD EPYC).", "r²SCAN single point, 29 runs: from 9 s (6 atoms, 256 k-points, spin-polarised, light settings) to 31 s (12 atoms, 128 k-points, spin-polarised, light settings) on 4 vCPUs, summing to 7.2 min.", "r²SCAN single point (12 atoms, 384 k-points, spin-polarised): 26 s on 16 vCPUs (AMD EPYC).", "r²SCAN relaxation, 6 runs (spin-polarised): from 11 s (6 atoms, 324 k-points, 7 steps) to 41 s (12 atoms, 144 k-points, 10 steps) on 16 vCPUs, summing to 2.3 min.", "r²SCAN relaxation (6 atoms, 288 k-points, 4 steps): 14 s on 4 vCPUs (AMD EPYC).", "r²SCAN single point with band energies (12 atoms, 384 k-points, bands at 101 k-points, spin-polarised): 50 s on 16 vCPUs (AMD EPYC).", "r²SCAN single point with density of states (12 atoms, 147 k-points, 1,176-point k-mesh for the density of states, spin-polarised): 27 s on 16 vCPUs (AMD EPYC).", "r²SCAN+SOC single point with density of states (12 atoms, 147 k-points, 1,176-point k-mesh for the density of states): 89 s on 16 vCPUs (AMD EPYC).", "Together these used 2.0 vCPU-hours."]}}